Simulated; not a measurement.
{"formula": "Li2AgCrCl6", "space_group": "R3", "property": "Bader charges", "method": {"name": "r²SCAN+U (U = 1 eV on Cr), with Bader's analysis of the density", "program": "our DFT code", "known_error": "In our tests on over 100 crystals, our DFT code's and VASP's mean charges of an element differed by 0.01 e in the median, and by about 0.3 e at most, in perchlorates, where our DFT code's match a calculation with all the electrons."}, "notes": ["A Bader charge is not an oxidation state: in a salt it's usually smaller, and in an alloy it also counts how the atoms share the space.", "Our own script averages the atoms' charges, and gives any maximum of the density on a bond between two like atoms of a non-metal or metalloid to those atoms.", "The remaining notes are on the crystal's structure and ground state.", "In our tests on five chlorides and bromides, the gap in r²SCAN with a U was up to 1.5 eV too narrow.", "r²SCAN+U can choose the wrong magnetic order, or give one to a crystal that really has none."], "values": {"mean_charges_e": {"Li": 0.92, "Ag": 0.65, "Cr": 1.66, "Cl": -0.69}, "mean_basin_volumes_Å3": {"Li": 3.7, "Ag": 19.2, "Cr": 9.3, "Cl": 27.8}}, "structure": {"cell": {"a": 6.338, "c": 17.503}, "sites": [["Li", "3a", 0, 0, 0], ["Li", "3a", 0, 0, 0.4836], ["Ag", "3a", 0, 0, 0.1905], ["Cr", "3a", 0, 0, 0.6759], ["Cl", "9b", 0.0098, 0.318, 0.7508], ["Cl", "9b", 0.0211, 0.7143, 0.5939]], "relaxed_in": "r²SCAN+U (U = 1 eV on Cr)", "starting_structure": "a calculated one from the Alexandria database"}, "ground_state": {"method": "r²SCAN+U", "program": "our DFT code", "energy_above_hull_meV_per_atom": 20, "magnetic_order": "ferromagnetic"}, "run_times": {"this_property": ["Our DFT code, r²SCAN+U single point with Bader charges (10 atoms, 256 k-points, spin-polarised): 31 s on 16 vCPUs (Intel Xeon)."]}}